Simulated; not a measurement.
{"formula": "CuCdGaS3", "space_group": "Cm", "property": "Seebeck coefficient against doping and temperature", "of": {"carriers": "electrons"}, "method": {"name": "Boltzmann equation at a constant relaxation time, on r²SCAN's bands with spin–orbit coupling", "program": "The DFT code and BoltzTraP2 26.3.1", "known_error": "In our tests on 18 doped crystals with gaps under 1 eV in r²SCAN, it missed 76 measured coefficients by 24 μV/K in the median, and nine in ten by under 100."}, "notes": ["BoltzTraP2 interpolated the bands from 374 k-points that symmetry leaves distinct, and misses further points near the edges by about 1 meV.", "Each mass is that of one parabolic band with as many electrons and the same conductivity or Seebeck coefficient. Those are of the electrons alone, and count the undoped crystal's own among them.", "The values without an axis are for grains of all orientations side by side. In so low a symmetry the axes are the conductivity's principal ones, which are found anew at each doping and temperature.", "While one sign of carrier conducts, the coefficient depends on how the relaxation time changes with energy, and not on its length. The second set of values has scattering in proportion to the density of states, which in doped crystals missed measurements by more, nearly always falling short, and sometimes had the wrong sign.", "Doping only moves the Fermi level in the static crystal's bands, which is crude at 10²¹ per cm³. Phonon drag and polarons are left out, and whether the crystal can be so doped or so heated isn't calculated.", "The remaining notes are on the crystal's structure and ground state.", "r²SCAN puts Cu's and Ag's filled d levels too high, so such a compound's gap is typically 0.6 to 1.1 eV too narrow, and can close."], "caution": "Some of these results are doubtful; see the notes after them.", "structure": {"cell": {"a": 12.859, "b": 3.847, "c": 5.548, "beta": 115.39}, "sites": [["Cu", "2a", 0, 0, 0], ["Cd", "2a", 0.3315, 0, 0.3166], ["Ga", "2a", 0.6579, 0, 0.6318], ["S", "2a", 0.1497, 0, 0.87], ["S", "2a", 0.5075, 0, 0.2279], ["S", "2a", 0.8307, 0, 0.6121]], "relaxed_in": "r²SCAN", "starting_structure": "a calculated one, made by putting other elements into a structure from the Materials Project or the Crystallography Open Database and relaxing it with the learned potential PET-OMat"}, "values": {"net_doping_per_cm3": [1e+18, 1e+19, 1e+20, 1e+21], "seebeck_coefficient_microvolt_per_K": {"300 K": [-252, -95, -28, null], "600 K": [-339, -166, -56, null], "900 K": [-244, -213, -87, null]}, "seebeck_coefficient_with_scattering_by_density_of_states_microvolt_per_K": {"300 K": [-197, -54, -5, null], "600 K": [-282, -108, -12, null], "900 K": [-267, -150, -23, null]}, "seebeck_coefficient_by_axis_microvolt_per_K": {"best conducting": {"300 K": [-251, -95, -30, null], "600 K": [-333, -167, -61, null], "900 K": [-151, -212, -97, null]}, "second": {"300 K": [-252, -95, -28, null], "600 K": [-342, -166, -56, null], "900 K": [-298, -215, -84, null]}, "third": {"300 K": [-252, -94, -26, null], "600 K": [-342, -164, -51, null], "900 K": [-325, -212, -76, null]}}, "conductivity_over_relaxation_time_1e18_per_ohm_m_s": {"300 K": [0.17, 1.6, 10, null], "600 K": [0.16, 1.4, 10, null], "900 K": [0.34, 1.3, 9.7, null]}, "conductivity_over_relaxation_time_by_axis_1e18_per_ohm_m_s": {"best conducting": {"300 K": [0.19, 1.7, 12, null], "600 K": [0.18, 1.6, 12, null], "900 K": [0.43, 1.5, 12, null]}, "second": {"300 K": [0.17, 1.5, 10, null], "600 K": [0.15, 1.4, 9.9, null], "900 K": [0.31, 1.3, 9.4, null]}, "third": {"300 K": [0.16, 1.4, 9.1, null], "600 K": [0.14, 1.3, 8.8, null], "900 K": [0.28, 1.2, 8.3, null]}}, "undoped_seebeck_coefficient_microvolt_per_K": {"600 K": -296, "900 K": -206}, "undoped_seebeck_coefficient_with_scattering_by_density_of_states_microvolt_per_K": {"600 K": -439, "900 K": -288}, "undoped_seebeck_coefficient_by_axis_microvolt_per_K": {"best conducting": {"600 K": -108, "900 K": -69}, "second": {"600 K": -407, "900 K": -291}, "third": {"600 K": -492, "900 K": -345}}, "undoped_conductivity_over_relaxation_time_1e18_per_ohm_m_s": {"600 K": 0.028, "900 K": 0.28}, "undoped_conductivity_over_relaxation_time_by_axis_1e18_per_ohm_m_s": {"best conducting": {"600 K": 0.038, "900 K": 0.37}, "second": {"600 K": 0.025, "900 K": 0.24}, "third": {"600 K": 0.022, "900 K": 0.22}}, "undoped_carriers_of_each_sign_per_cm3": {"600 K": 1.5e+17, "900 K": 1.7e+18}, "fermi_level_above_the_conduction_band_bottom_eV": {"300 K": [0.0, 0.1, 0.38, null], "600 K": [-0.07, 0.07, 0.37, null], "900 K": [-0.1, 0.03, 0.35, null]}, "conductivity_mass_in_electron_masses": {"300 K": [0.16, 0.18, 0.27, null], "600 K": [0.18, 0.2, 0.28, null], "900 K": [0.2, 0.21, 0.29, null]}, "seebeck_mass_in_electron_masses": {"300 K": [0.15, 0.16, 0.2, null], "600 K": [0.16, 0.16, 0.21, null], "900 K": [0.17, 0.17, 0.22, null]}, "highest_power_factor_over_relaxation_time_1e10_W_per_m_K2_s": {"300 K": 1.5, "600 K": 4.1, "900 K": 7.8}, "doping_at_that_power_factor_per_cm3": {"300 K": 5e+18, "600 K": 2e+19, "900 K": 2e+20}, "seebeck_coefficient_at_that_power_factor_microvolt_per_K": {"300 K": -131, "600 K": -131, "900 K": -71}, "with_a_coefficient_of_at_least_100_microvolt_per_K": {"highest_power_factor_over_relaxation_time_1e10_W_per_m_K2_s": {"900 K": 7.5}, "doping_at_that_power_factor_per_cm3": {"900 K": 4e+19}, "seebeck_coefficient_at_that_power_factor_microvolt_per_K": {"900 K": -126}}, "gap_of_these_bands_eV": 0.56}, "ground_state": {"method": "r²SCAN", "program": "dft", "energy_above_hull_meV_per_atom": 28, "magnetic_order": "none"}, "notes_on_the_results": {"notes": ["The undoped crystal's own electrons and holes change the coefficient by 10 μV/K or more up to 10¹⁸ per cm³ at 900 K, and the second set's often at heavier doping and lower temperature too. Those values hang on the gap, and on giving electrons and holes the same relaxation time. r²SCAN usually makes a gap too narrow. HSE06 gives these bands a gap of 1.42 eV.", "The bands have a gap of 0.56 eV, against a gap of 0.57 eV without spin–orbit coupling.", "Within 0.3 eV of their bottom, the conduction bands have minima at Γ (one valley).", "The undoped values hang on the gap, and the coefficient above all on the assumption that electrons and holes have the same relaxation time. At 300 K the gap is too wide for the sums to give them.", "A null Seebeck coefficient at one doping is where the Fermi level would lie over 0.5 eV beyond the gap, which wasn't calculated.", "The highest power factor is sought among the dopings of 10¹⁷ to 10²¹ per cm³ that give the coefficient the carriers' own sign, and leave the Fermi level within 0.5 eV of the gap. At 900 K it is still rising at one of those limits. At 900 K its coefficient is under 100 μV/K in size, so the carriers' own conduction of heat would leave a poor thermoelectric."]}, "run_times": {"this_property": ["r²SCAN+SOC single point with band energies, 4 runs (6 atoms, 144 k-points): from 12 s (bands at 5 k-points) to 26 s (bands at 173 k-points) on 16 vCPUs (AMD EPYC), summing to 84 s.", "BoltzTraP2, band interpolation and Boltzmann transport (6 atoms, 8 bands, 374 irreducible k-points): 28 s on 4 vCPUs (Intel Xeon).", "BoltzTraP2, band interpolation and search for valleys (6 atoms, 8 bands, 374 irreducible k-points): 25 s on 4 vCPUs (Intel Xeon).", "Together these used 26 vCPU-minutes."]}}